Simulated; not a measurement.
{"formula": "NiP2Se6", "space_group": "C2", "property": "Seebeck coefficient against doping and temperature", "of": {"carriers": "electrons"}, "method": {"name": "Boltzmann equation at a constant relaxation time, on HSE06's bands with spin–orbit coupling, as our own script fitted them to its levels and r²SCAN's", "program": "The DFT code and BoltzTraP2 26.3.1", "known_error": "In our tests on 16 doped crystals with gaps under 1 eV in r²SCAN, it missed 66 measured coefficients by 20 μV/K in the median, and nine in ten by under 70."}, "notes": ["BoltzTraP2 interpolated the bands from 408 k-points that symmetry leaves distinct, and misses further points near the edges by about 2 meV.", "The undoped values hang on the gap, and the coefficient above all on the assumption that electrons and holes have the same relaxation time. At 300 K they hold only for a perfect crystal, since a real one's defects can outnumber so few carriers. At 300 K the coefficient can be tens of μV/K off, since the sums count no state over 18 kT from the Fermi level.", "Each mass is that of one parabolic band with as many electrons and the same conductivity or Seebeck coefficient. Those are of the electrons alone, and count the undoped crystal's own among them.", "The values without an axis are for grains of all orientations side by side. In so low a symmetry the axes are the conductivity's principal ones, which are found anew at each doping and temperature.", "While one sign of carrier conducts, the coefficient depends on how the relaxation time changes with energy, and not on its length. The second set of values has scattering in proportion to the density of states, which in doped crystals missed measurements by more, nearly always falling short, and sometimes had the wrong sign.", "The highest power factor is sought among the dopings of 10¹⁷ to 10²¹ per cm³ that give the coefficient the carriers' own sign, and leave the Fermi level within 0.5 eV of the gap.", "Doping only moves the Fermi level in the static crystal's bands, which is crude at 10²¹ per cm³. Phonon drag and polarons are left out, and whether the crystal can be so doped or so heated isn't calculated."], "caution": "Some of these results are doubtful; see the notes after them.", "values": {"net_doping_per_cm3": [1e+18, 1e+19, 1e+20, 1e+21], "seebeck_coefficient_microvolt_per_K": {"300 K": [-604, -407, -221, -75], "600 K": [-322, -494, -306, -124], "900 K": [20, -197, -338, -155]}, "seebeck_coefficient_with_scattering_by_density_of_states_microvolt_per_K": {"300 K": [-524, -328, -150, -37], "600 K": [184, -396, -238, -76], "900 K": [247, 130, -254, -110]}, "seebeck_coefficient_by_axis_microvolt_per_K": {"best conducting": {"300 K": [-597, -400, -211, -67], "600 K": [-244, -487, -294, -115], "900 K": [137, -104, -332, -146]}, "second": {"300 K": [-584, -388, -210, -80], "600 K": [-234, -503, -317, -123], "900 K": [104, -126, -335, -150]}, "third": {"300 K": [-642, -444, -249, -82], "600 K": [-522, -495, -311, -139], "900 K": [-378, -408, -347, -172]}}, "conductivity_over_relaxation_time_1e18_per_ohm_m_s": {"300 K": [0.023, 0.23, 2.4, 22], "600 K": [0.036, 0.22, 2.1, 19], "900 K": [0.35, 0.38, 1.9, 16]}, "conductivity_over_relaxation_time_by_axis_1e18_per_ohm_m_s": {"best conducting": {"300 K": [0.033, 0.33, 3.3, 26], "600 K": [0.043, 0.28, 2.7, 23], "900 K": [0.47, 0.45, 2.2, 19]}, "second": {"300 K": [0.021, 0.21, 2.0, 21], "600 K": [0.033, 0.19, 1.9, 18], "900 K": [0.37, 0.37, 1.7, 15]}, "third": {"300 K": [0.016, 0.17, 1.8, 18], "600 K": [0.031, 0.18, 1.8, 16], "900 K": [0.22, 0.32, 1.6, 15]}}, "undoped_seebeck_coefficient_microvolt_per_K": {"300 K": 429, "600 K": 152, "900 K": 46}, "undoped_seebeck_coefficient_with_scattering_by_density_of_states_microvolt_per_K": {"300 K": 860, "600 K": 424, "900 K": 255}, "undoped_seebeck_coefficient_by_axis_microvolt_per_K": {"best conducting": {"300 K": 718, "600 K": 304, "900 K": 159}, "second": {"300 K": 522, "600 K": 248, "900 K": 129}, "third": {"300 K": -764, "600 K": -502, "900 K": -366}}, "undoped_conductivity_over_relaxation_time_1e18_per_ohm_m_s": {"300 K": 5e-05, "600 K": 0.033, "900 K": 0.36}, "undoped_conductivity_over_relaxation_time_by_axis_1e18_per_ohm_m_s": {"best conducting": {"300 K": 7.6e-05, "600 K": 0.048, "900 K": 0.48}, "second": {"300 K": 5.2e-05, "600 K": 0.034, "900 K": 0.38}, "third": {"300 K": 2.2e-05, "600 K": 0.016, "900 K": 0.21}}, "undoped_carriers_of_each_sign_per_cm3": {"300 K": 590000000000000.0, "600 K": 5.2e+17, "900 K": 8e+18}, "fermi_level_above_the_conduction_band_bottom_eV": {"300 K": [-0.11, -0.05, 0.02, 0.14], "600 K": [-0.27, -0.16, -0.04, 0.12], "900 K": [-0.32, -0.28, -0.12, 0.09]}, "conductivity_mass_in_electron_masses": {"300 K": [1.2, 1.2, 1.2, 1.3], "600 K": [1.3, 1.3, 1.3, 1.5], "900 K": [1.5, 1.5, 1.5, 1.7]}, "seebeck_mass_in_electron_masses": {"300 K": [2.4, 2.4, 2.5, 2.6], "600 K": [2.5, 2.5, 2.5, 2.4], "900 K": [2.3, 2.3, 2.3, 2.1]}, "highest_power_factor_over_relaxation_time_1e10_W_per_m_K2_s": {"300 K": 15, "600 K": 32, "900 K": 40}, "doping_at_that_power_factor_per_cm3": {"300 K": 4e+20, "600 K": 6e+20, "900 K": 7e+20}, "seebeck_coefficient_at_that_power_factor_microvolt_per_K": {"300 K": -127, "600 K": -164, "900 K": -180}, "gap_of_these_bands_eV": 0.56}, "structure": {"cell": {"a": 6.084, "b": 10.543, "c": 6.838, "beta": 106.07}, "sites": [["Ni", "2a", 0, 0, 0], ["P", "4c", 0.0515, 0.667, 0.1648], ["Se", "4c", 0.2271, 0.8501, 0.245], ["Se", "4c", 0.224, 0.1511, 0.2422], ["Se", "4c", 0.2265, -0.001, 0.7591]], "relaxed_in": "r²SCAN+rVV10", "starting_structure": "a calculated one from the Alexandria database"}, "ground_state": {"method": "r²SCAN+rVV10", "program": "dft", "energy_above_hull_meV_per_atom": 45, "magnetic_order": "none"}, "notes_on_the_results": {"notes": ["The bands are r²SCAN's, corrected by a fit to HSE06's own levels at 40 k-points. Near the edges the fit misses a point that is left out of it by about 7 meV, on average.", "The bands have a gap of 0.56 eV, against a gap of 0.20 eV in r²SCAN with spin–orbit coupling.", "Within 0.3 eV of their bottom, the conduction bands have minima at a point near k = (0, 0.78, 0.5) (2 valleys, in one spin–orbit branch), at a point near k = (0.35, 0.01, −0.3) (2 valleys, in one spin–orbit branch, 0.03 eV higher) and at a point near k = (0.36, 0, −0.28) (2 valleys, in one spin–orbit branch, 0.05 eV higher). Here k is in the reciprocal axes of the conventional cell. Valleys with a barrier of under 15 meV between them count as one. Where the coupling parts the spins, a valley that is named for a point may lie beside it.", "The undoped crystal's own electrons and holes change the coefficient by 10 μV/K or more up to 10¹⁸ per cm³ at 600 K and up to 10¹⁹ at 900 K, and the second set's often at heavier doping and lower temperature too. Those values, of which some even have their sign reversed, hang on the gap, and on giving electrons and holes the same relaxation time.", "The remaining notes are on the crystal's structure and ground state.", "In r²SCAN+rVV10, a gap as narrow as this crystal's is often half the real one, or less."]}, "run_times": {"this_property": ["r²SCAN single point, 2 runs (9 atoms): 13 s (48 k-points) and 28 s (180 k-points) on 4 vCPUs (AMD EPYC).", "r²SCAN single point with band energies (9 atoms, 108 k-points, bands at 197 k-points): 27 s on 16 vCPUs (AMD EPYC).", "r²SCAN single point with band energies, 2 runs (9 atoms, 108 k-points): 23 s (bands at 34 k-points) and 44 s (bands at 72 k-points) on 4 vCPUs (AMD EPYC).", "r²SCAN+SOC single point with band energies, 8 runs (9 atoms, 100 k-points): from 24 s (bands at 8 k-points) to 70 s (bands at 85 k-points) on 16 vCPUs (Intel Xeon), summing to 5.8 min.", "Gaussian-process model of a hybrid's correction to the bands, 3 runs: 2 to 4 s each on 4 vCPUs, summing to 10 s.", "HSE06+SOC single point with band energies, 2 runs (9 atoms, 3×3×3 k-mesh, light settings): 3.5 min (bands at 12 k-points) and 4.8 min (bands at 18 k-points) on 16 vCPUs (Intel Xeon).", "BoltzTraP2, band interpolation and Boltzmann transport (9 atoms, 14 bands, 408 irreducible k-points): 8 s on 4 vCPUs (AMD EPYC).", "BoltzTraP2, band interpolation and search for valleys (9 atoms, 14 bands, 408 irreducible k-points): 4 s on 4 vCPUs (AMD EPYC).", "Together these used 4.0 vCPU-hours."]}}